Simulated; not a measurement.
{"formula": "Sm2NiSnO6", "space_group": "P2_1/c", "property": "electric field gradients and quadrupole couplings", "method": {"name": "r²SCAN+U (U = 2.4 eV on Ni)", "program": "our DFT code", "known_error": "In our tests on 74 crystals, none a known magnet or with a U, 83 quadrupole couplings lay typically 10% from the measured ones, but small ones can be far off, and in four salts with nearly degenerate d orbitals Fe's Mössbauer splittings were mostly 1.6 to 3 times too large."}, "notes": ["The gradients are for atoms at rest. Vzz is the tensor's principal value of largest size. A coupling is the size of eQVzz/h, for the isotope's tabulated quadrupole moment Q (Stone, IAEA, INDC(NDS)-0833, 2021). A site's number counts its element's sites in the structure's order.", "Spin–orbit coupling is left out, which can move the gradients at and beside Sn. In our tests it moved some heavy elements' by next to nothing, and Bi's in Bi₂Se₃ by over half.", "The gradient at Ni is less sure than the known error says. In our repeats of gradients over 0.3 × 10²¹ V/m² that passed our other checks, our DFT code's and VASP's sizes differed by over a quarter at 17 of 48 sites of Ni and 12 of 44 of Ir, against 4% of all others.", "The gradients are those of the magnetic state, whose order, uneven filling of the orbitals or slight distortion can give a site a gradient or an asymmetry that the structure's symmetry forbids. Where it makes a site's atoms differ, the largest is given. An NQR line leaves out the hyperfine field of that order, which would split it.", "Any hyperfine field from the 4f moments of Sm is left out.", "The remaining notes are on the crystal's structure and ground state.", "Sm is calculated as trivalent, with its 4f electrons held in the core, so their moment and levels are left out. Its PAW file is pslibrary's, regenerated with an added f projector that was set by agreement with VASP.", "Sm's empty 4f level may really lie below the conduction band, and narrow the gap.", "In our tests on oxides of divalent Mn or Ni, the gap in r²SCAN with a U was mostly too narrow, by up to 1.8 eV.", "The ground state's values with spin–orbit coupling are our DFT code's without it, plus the changes that VASP finds in r²SCAN+U, since our DFT code can't add it with our PAW files that hold 4f electrons in the core.", "r²SCAN+U can choose the wrong magnetic order, or give one to a crystal that really has none."], "values": {"sites": {"Sm": {"Vzz_1e21_V_per_m2": null}, "Ni": {"Vzz_1e21_V_per_m2": 0.84, "asymmetry": 0.32, "isotope": "61Ni", "quadrupole_coupling_size_MHz": 3.3, "highest_NQR_line_MHz": 1.68}, "Sn": {"Vzz_1e21_V_per_m2": -2.3, "asymmetry": 0.75}, "O1": {"Vzz_1e21_V_per_m2": 5.87, "asymmetry": 0.32, "Vzz_axis": "towards a neighbouring Sn", "isotope": "17O", "quadrupole_coupling_size_MHz": 3.64, "highest_NQR_line_MHz": 1.07}, "O2": {"Vzz_1e21_V_per_m2": 6.1, "asymmetry": 0.34, "Vzz_axis": "towards a neighbouring Sn", "isotope": "17O", "quadrupole_coupling_size_MHz": 3.78, "highest_NQR_line_MHz": 1.11}, "O3": {"Vzz_1e21_V_per_m2": 6.01, "asymmetry": 0.22, "Vzz_axis": "towards a neighbouring Sn", "isotope": "17O", "quadrupole_coupling_size_MHz": 3.72, "highest_NQR_line_MHz": 1.11}}}, "structure": {"cell": {"a": 5.455, "b": 5.754, "c": 9.496, "beta": 124.2}, "sites": [["Sm", "4e", 0.2291, 0.0655, 0.7491], ["Ni", "2a", 0, 0, 0], ["Sn", "2d", 0.5, 0, 0.5], ["O", "4e", 0.139, 0.1941, 0.4435], ["O", "4e", 0.2492, 0.7008, 0.4406], ["O", "4e", 0.3641, 0.041, 0.2509]], "relaxed_in": "r²SCAN+U (U = 2.4 eV on Ni)", "starting_structure": "a calculated one from the Alexandria database"}, "ground_state": {"method": "r²SCAN+U", "program": "our DFT code", "energy_above_hull_meV_per_atom": 21, "magnetic_order_without_4f_moments": "antiferromagnetic"}, "notes_on_the_results": {"notes": ["In 10²¹ V/m², Vzz comes out as −14.7 (asymmetry 0.41) at Sm. That isn't given as a value, since the 4f electrons are frozen as a round shell, which leaves out their own gradient.", "By Löwdin's projections, O1's p orbital along the axis of Vzz holds 1.62 electrons, and the two across it 1.73 each on average; O2's p orbital along the axis of Vzz holds 1.61 electrons, and the two across it 1.74 each on average; O3's p orbital along the axis of Vzz holds 1.62 electrons, and the two across it 1.73 each on average. These counts move charge from anions to cations, so they compare only between sites with like neighbours, and to about 0.03 electron. In our tests an imbalance of under 0.2 electron followed the gradient poorly."]}, "run_times": {"this_property": ["Our DFT code, r²SCAN+U single point with electric field gradients (40 atoms, 96 k-points, spin-polarised): 1.9 min on 16 vCPUs (AMD EPYC).", "Our DFT code, r²SCAN+U single point (40 atoms, 96 k-points, spin-polarised): 1.8 min on 16 vCPUs (AMD EPYC).", "Together these used 59 vCPU-minutes."]}}